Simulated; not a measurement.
{"formula": "BaU2B2O10", "space_group": "C2/m", "property": "electric field gradients and quadrupole couplings", "method": {"name": "r²SCAN", "program": "dft", "known_error": "In our tests on 74 crystals, 83 quadrupole couplings of various elements lay typically 10% from the measured ones, and within 25% four times in five, though small ones can be far off."}, "notes": ["The gradients are for atoms at rest. Vzz is the tensor's principal value of largest size. A coupling is the size of eQVzz/h, for the isotope's tabulated quadrupole moment Q (Stone, IAEA, INDC(NDS)-0833, 2021). A site's number counts its element's sites in the structure's order. The gradients are calculated with harder PAW data than usual, which can change the gradients at elements other than U by about a tenth.", "Spin–orbit coupling is left out, which can move the gradients at and beside U. In our tests it moved some heavy elements' by next to nothing, and Bi's in Bi₂Se₃ by over half.", "The remaining notes are on the crystal's structure and ground state.", "Where empty 5f levels set the gap, that in r²SCAN can be far narrower than a hybrid functional's, and we haven't tested it against measurement.", "With spin–orbit coupling a gap in r²SCAN is usually too narrow, so it needn't be nearer the real one than the gap without."], "caution": "Some of these results are doubtful; see the notes after them.", "structure": {"cell": {"a": 17.19, "b": 8.608, "c": 6.742, "beta": 99.89}, "sites": [["Ba", "4i", 0.1471, 0, 0.5314], ["U", "2a", 0, 0, 0], ["U", "2b", 0, 0.5, 0], ["U", "4i", 0.385, 0, 0.4266], ["B", "4i", 0.2067, 0, 0.1073], ["B", "4i", 0.3119, 0, 0.8936], ["O", "4g", 0, 0.2739, 0], ["O", "4i", 0.0121, 0, 0.7353], ["O", "4i", 0.1273, 0, 0.1078], ["O", "4i", 0.2328, 0, 0.9229], ["O", "4i", 0.256, 0, 0.2852], ["O", "4i", 0.3234, 0, 0.7008], ["O", "4i", 0.3719, 0, 0.055], ["O", "4i", 0.4914, 0, 0.6894], ["O", "8j", 0.1146, 0.289, 0.5782]], "relaxed_in": "r²SCAN", "starting_structure": "a calculated one from the Open Quantum Materials Database"}, "values": {"sites": {"Ba": {"Vzz_1e21_V_per_m2": 5.17, "asymmetry": 0.04, "isotope": "137Ba", "quadrupole_coupling_size_MHz": 29.5, "highest_NQR_line_MHz": 14.7}, "U1": {"Vzz_1e21_V_per_m2": 73.3, "asymmetry": 0.81, "Vzz_axis": "towards a neighbouring O"}, "U2": {"Vzz_1e21_V_per_m2": -65.7, "asymmetry": 0.51, "Vzz_axis": "at 90° to its shortest bond (to O)"}, "U3": {"Vzz_1e21_V_per_m2": 91.2, "asymmetry": 0.27, "Vzz_axis": "along b (towards a neighbouring O)"}, "B1": {"Vzz_1e21_V_per_m2": 3.04, "asymmetry": 0.21, "isotope": "11B", "quadrupole_coupling_size_MHz": 2.99, "highest_NQR_line_MHz": 1.51}, "B2": {"Vzz_1e21_V_per_m2": 2.94, "asymmetry": 0.35, "isotope": "11B", "quadrupole_coupling_size_MHz": 2.89, "highest_NQR_line_MHz": 1.47}, "O1": {"Vzz_1e21_V_per_m2": 3.69, "asymmetry": 0.85, "isotope": "17O", "quadrupole_coupling_size_MHz": 2.28, "highest_NQR_line_MHz": 0.618}, "O2": {"Vzz_1e21_V_per_m2": 1.4, "asymmetry": 0.11, "isotope": "17O", "quadrupole_coupling_size_MHz": 0.869, "highest_NQR_line_MHz": 0.26}, "O3": {"Vzz_1e21_V_per_m2": -6.17, "asymmetry": 0.8, "isotope": "17O", "quadrupole_coupling_size_MHz": 3.82, "highest_NQR_line_MHz": 1.04}, "O4": {"Vzz_1e21_V_per_m2": 8.01, "asymmetry": 0.33, "isotope": "17O", "quadrupole_coupling_size_MHz": 4.96, "highest_NQR_line_MHz": 1.46}, "O5": {"Vzz_1e21_V_per_m2": 4.82, "asymmetry": 0.85, "isotope": "17O", "quadrupole_coupling_size_MHz": 2.98, "highest_NQR_line_MHz": 0.809}, "O6": {"Vzz_1e21_V_per_m2": 5.08, "asymmetry": 0.7, "isotope": "17O", "quadrupole_coupling_size_MHz": 3.14, "highest_NQR_line_MHz": 0.874}, "O7": {"Vzz_1e21_V_per_m2": 5.2, "asymmetry": 0.09, "isotope": "17O", "quadrupole_coupling_size_MHz": 3.22, "highest_NQR_line_MHz": 0.964}, "O8": {"Vzz_1e21_V_per_m2": -4.21, "asymmetry": 0.16, "isotope": "17O", "quadrupole_coupling_size_MHz": 2.6, "highest_NQR_line_MHz": 0.777}, "O9": {"Vzz_1e21_V_per_m2": 1.75, "asymmetry": 0.23, "isotope": "17O", "quadrupole_coupling_size_MHz": 1.08, "highest_NQR_line_MHz": 0.321}}}, "ground_state": {"method": "r²SCAN", "program": "dft", "energy_above_hull_meV_per_atom": 0, "magnetic_order": "none"}, "notes_on_the_results": {"notes": ["Where the asymmetry is near 1, Vzz's sign and axis say little."]}, "run_times": {"this_property": ["r²SCAN single point with electric field gradients (30 atoms, 90 k-points, 800 eV cutoff): 1.7 min on 16 vCPUs (Intel Xeon)."]}}